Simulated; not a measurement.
{"formula": "Pb2Cu(AsO4)2", "space_group": "C2/m", "property": "band gap", "method": {"name": "HSE06, without phonons or spin–orbit coupling, but for the values that name the coupling", "program": "dft", "known_error": "In our tests on nine magnetic oxides of copper, HSE06's gap was always wider than the measured one, by 1.4 eV on average."}, "notes": ["Whether the gap is direct is judged in the zone of the magnetic cell, which is twice as large as the crystal's primitive cell and folds its bands.", "Excitations within a partly filled d shell can absorb light far below this gap.", "That is with the moments along c, and is only an estimate, since a magnet's band edges may be other states in the two methods.", "The remaining notes are on the crystal's structure and ground state.", "r²SCAN binds monovalent Cu in oxides too weakly against divalent Cu and the metal, by about 0.1 eV for each Cu atom in our test against measurement. So it makes Cu₂O unstable against CuO and Cu, though the real one is stable.", "r²SCAN can choose the wrong magnetic order, or give one to a crystal that really has none."], "structure": {"cell": {"a": 11.833, "b": 5.276, "c": 6.885, "beta": 106.72}, "sites": [["Pb", "4i", 0.3399, 0, 0.283], ["Cu", "2a", 0, 0, 0], ["As", "4i", 0.3556, 0, 0.7956], ["O", "4i", 0.216, 0, 0.6457], ["O", "4i", 0.4496, 0, 0.6523], ["O", "8j", 0.1247, 0.2463, 0.0441]], "relaxed_in": "r²SCAN", "starting_structure": "a calculated one, made by putting other elements into a structure from the Materials Project or the Crystallography Open Database and relaxing it with the learned potential PET-OMat"}, "values": {"band_gap_eV": 3.86, "gap_type": "indirect", "least_direct_gap_eV": 3.96, "band_gap_with_spin_orbit_eV": 3.85, "sizes_of_the_largest_moments_within_atomic_spheres_μB": {"Cu": 0.75}}, "ground_state": {"method": "r²SCAN", "program": "dft", "energy_above_hull_meV_per_atom": 13, "band_gap_eV": 1.79, "band_gap_with_spin_orbit_eV": 1.77, "magnetic_order": "antiferromagnetic"}, "notes_on_the_results": {"notes": ["The gap with spin–orbit coupling is HSE06's, less the 0.01 eV that the coupling takes from the gap in r²SCAN on this structure."]}, "run_times": {"this_property": ["HSE06 single point with band energies, 2 runs (26 atoms, 24 k-points, spin-polarised): 70 s (bands at 1 k-point) and 1.8 min (bands at 6 k-points) on 16 vCPUs (Intel Xeon)."]}}